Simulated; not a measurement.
{"formula": "SrBi2O6", "space_group": "P-31m", "property": "point defect", "of": {"defect": "La on Sr's site"}, "method": {"name": "HSE06 supercell at one k-point, with the atoms held where r²SCAN left them after a search in PBEsol, and corrected for its size", "program": "VASP 6.6.1, with our DFT code for the band gap and the permittivities, and pydefect 0.10.1 for the correction", "known_error": "Twenty donors' levels were 0.13 eV from measured ones on average, but the eight deeper than 0.1 eV were 0.3 off and the worst 1.2."}, "notes": ["Charges from +1 to −1 were calculated, in a supercell of 54 atoms whose images lie 9.6 Å apart. There, at one mean-value k-point, away from Γ, VASP relaxed seven defect structures with PBEsol, and then, with r²SCAN, the best at each charge that the defect held. A relaxation stops, often at its first step in the second functional, once it is predicted to gain under 4 meV more in the first or 8 meV in the second, and that gain is counted. One that runs out of steps may have up to 50 meV left. The size correction (after Kumagai and Oba) uses a static permittivity of 7.7 to 12.4 by axis.", "Only the nearest neighbours are listed, so longer bonds may be left out.", "In such a compound of Bi, HSE06's gap may be too wide as well as too narrow, and the levels' depths err with it.", "The remaining notes are on the crystal's structure and ground state.", "The gap in r²SCAN is typically 20 to 30% too narrow, by our tests."], "caution": "Some of these results are doubtful; see the notes after them.", "structure": {"cell": {"a": 5.571, "c": 5.369}, "sites": [["Sr", "1a", 0, 0, 0], ["Bi", "2d", "1/3", "2/3", 0.5], ["O", "6k", 0.3706, 0, 0.2831]], "relaxed_in": "r²SCAN", "starting_structure": "a measured one from the Crystallography Open Database"}, "values": {"host_band_gap_eV": 2.77, "stable_charges": [1, 0], "further_charges_may_be_stable": true, "transition_levels": [{"charges": "+1/0", "above_valence_band_eV": null, "below_conduction_band_eV": null}]}, "ground_state": {"method": "r²SCAN", "program": "our DFT code", "energy_above_hull_meV_per_atom": 21, "magnetic_order": "none"}, "notes_on_the_results": {"notes": ["VASP then ran HSE06 on two of the defect's structures and on the perfect cell, with the atoms held. Those are the states that were stable in r²SCAN or might become so, and the hybrid hasn't tested any other charge. The valence-band top is the perfect cell's highest level, moved by r²SCAN's step from its k-point to the true top, and the gap of 2.8 eV is HSE06's by our DFT code. These values leave out spin–orbit coupling, which widens the ground state's gap by 0.04 eV.", "As the Fermi level rises through the gap, the defect's charge goes from +1 to 0. (+1/0) isn't settled: at a charge of 0, the search for a trapped electron found only one that has at most a quarter of its orbital on any one atom, and whose depth this method can't give. It isn't known whether the defect can turn negative.", "Counting from the valence-band top, the study from r²SCAN's energies, in the same gap, has (+1/0) not settled.", "At a charge of +1, it has 6 O at 2.49 Å, where Sr had 6 O at 2.56 Å.", "In HSE06 some of the charge is in a band at a charge of 0, so that state is left out.", "Where La has a partly filled d or f shell, its levels are less sure, since its structures and spins are r²SCAN's, and a hybrid too can misplace such a shell. At a charge of −1 the extra electrons spread widely from each of the search's usual starting structures that settled in PBEsol, whose conduction band lies too low. So three distorted starting structures were relaxed again at a k-point where that band lies 0.57 eV higher. None gave a settled structure with those electrons localised in the gap. A DX centre isn't ruled out.", "These further numbers aren't settled. A state at a charge of 0 isn't counted, since some of the charge is in a band. If it is counted, then by HSE06's own states, at +1 and 0, (+1/0) lies 0.26 eV inside the conduction band. The energy of an electron in a wide orbital depends on the cell. At its one k-point, the perfect crystal's lowest empty level lies 0.45 eV above the conduction-band bottom, and the electron gains up to 0.15 eV by exchange with itself.", "The remaining notes are on the crystal's structure and ground state.", "Learned potentials relaxed some other structures of this formula and put them higher, and DFT didn't calculate them, so one may still be lower."]}, "run_times": {"this_property": ["Our DFT code, r²SCAN single point (9 atoms, 80 k-points): 3 s on 4 vCPUs (AMD EPYC 9R45).", "Our DFT code, HSE06 single point with band energies (9 atoms, 80 k-points, bands at 1 k-point): 21 s on 16 vCPUs (AMD EPYC).", "Our DFT code, r²SCAN single point with band energies (9 atoms, 150 k-points, bands at 4 k-points): 7 s on 4 vCPUs (AMD EPYC).", "Our DFT code, r²SCAN DFPT Γ-point phonons, permittivity and Born charges with their ground state (9 atoms, 5×5×5 k-mesh, further k-points of its own for the field's response): 19 s on 16 vCPUs (AMD EPYC).", "pydefect, finite-size charge corrections, 10 runs: 2 to 3 s each on 4 vCPUs, summing to 24 s.", "Its runs, timed or not, include those on the perfect crystal, and the semilocal search for the defect's structures."]}}